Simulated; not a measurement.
{"formula": "TiV3In2C2", "space_group": "P3m1", "property": "relaxed structure and formation energy", "method": {"name": "r²SCAN", "program": "dft", "known_error": "On magnetic metals in our tests, it missed measured formation enthalpies by 0.08 eV per atom and volumes by 2% on average. Its competing phases and elements may have used any of our builds. Put on one zero, their energies agreed within 0.13 meV per atom in nine of ten, but about one magnetic run in fifty ended in another state."}, "notes": ["A learned potential took the relaxation's first steps, and DFT finished it. No distortion of lower symmetry was looked for, except any that an order of spins or orbitals brings, so the crystal may be unstable against one.", "The hull is built from a list of measured and predicted phases of these elements, in the same method. Most of those were relaxed by a learned potential and then loosely by DFT, which in a few left the potential's cell as it was.", "In our tests the cohesive energies of 22 transition metals missed by 0.4 eV per atom on average, and a compound carries its elements' errors in proportion.", "The states at the Fermi level are averaged over about 0.1 eV.", "A label such as V1 counts that element's sites, in the structure's order.", "The formation energy is relative to ω-Ti (lower in r²SCAN than its usual form), bcc V, tetragonal In and graphite.", "Our list of phases has no other structure of this formula, so none was compared."], "caution": "Some of these results are doubtful; see the notes after them.", "structure": {"cell": {"a": 3.041, "c": 13.674}, "sites": [["Ti", "1a", 0, 0, 0], ["V", "1a", 0, 0, 0.3485], ["V", "1b", "1/3", "2/3", 0.4998], ["V", "1b", "1/3", "2/3", 0.8402], ["In", "1a", 0, 0, 0.6701], ["In", "1b", "1/3", "2/3", 0.1784], ["C", "1c", "2/3", "1/3", 0.4239], ["C", "1c", "2/3", "1/3", 0.9165]], "relaxed_in": "r²SCAN", "before_relaxation": {"source": "a calculated one from the Open Quantum Materials Database", "space_group": "P3m1", "cell": {"a": 3.043, "c": 13.751}, "sites": [["Ti", "1a", 0, 0, 0], ["V", "1a", 0, 0, 0.3473], ["V", "1b", "1/3", "2/3", 0.4987], ["V", "1b", "1/3", "2/3", 0.8389], ["In", "1a", 0, 0, 0.6686], ["In", "1b", "1/3", "2/3", 0.1774], ["C", "1c", "2/3", "1/3", 0.4228], ["C", "1c", "2/3", "1/3", 0.9155]]}}, "values": {"formation_energy_eV_per_atom": -0.522, "energy_above_hull_meV_per_atom": 5, "cohesive_energy_eV_per_atom": 5.36, "band_gap_eV": 0.0, "states_at_fermi_level_per_eV_per_atom": 0.52, "unenhanced_sommerfeld_coefficient_mJ_per_K2_per_mol_of_atoms": 1.21, "density_g_per_cm3": 6.89, "volume_Å3_per_atom": 13.69, "magnetic_order": "antiferromagnetic", "kind_of_order_is_decided_in_this_method": true, "net_moment_μB_per_formula_unit": 0.0, "dimensions_of_bonding": 3, "is_polar": true, "nearest_neighbours_Å": {"V–C": 2.04, "Ti–C": 2.09, "V–In": 2.91}, "neighbours": {"Ti": "3 C at 2.09 Å, 3 V at 2.80 Å, 3 In at 3.01 Å and 6 Ti at 3.04 Å", "V1 and V2": "3 C at 2.04 Å, 9 V (3 at 2.71 and 6 at 3.04 Å) and 3 In at 2.91 to 2.92 Å", "V3": "3 C at 2.04 Å, 3 Ti at 2.80 Å, 3 In at 2.91 Å and 6 V at 3.04 Å", "In1": "6 V (3 at 2.91 and 3 at 2.92 Å) and 6 In at 3.04 Å [anticuboctahedron]", "In2": "3 V at 2.91 Å, 3 Ti at 3.01 Å and 6 In at 3.04 Å [anticuboctahedron]", "C1": "6 V at 2.04 Å [CV₆ octahedron, angles 83 to 97°]", "C2": "3 V at 2.04 Å and 3 Ti at 2.09 Å [CV₃Ti₃ octahedron, angles 85 to 96°]"}, "lowest_mixture_of_other_formulas": [{"formula": "V2InC", "space_group": "P6_3/mmc", "share_of_atoms": 0.75, "formation_energy_eV_per_atom": -0.438, "structure_is_from": "the Materials Project"}, {"formula": "Ti2InC", "space_group": "P6_3/mmc", "share_of_atoms": 0.25, "formation_energy_eV_per_atom": -0.794, "structure_is_from": "the Materials Project"}], "energy_above_that_mixture_meV_per_atom": 5}, "notes_on_the_results": {"notes": ["Through its 3 C, Ti shares edges with 3 V, and corners with 6 Ti (Ti–C–Ti 93°) and 3 V. Through their 3 C, V1 and V2 each share edges with 3 V, and corners with 9 V (V–C–V 96 to 180°). Through its 3 C, V3 shares edges with 3 Ti, and corners with 3 Ti and 6 V (V–C–V 96°). That count leaves out In.", "DFT often gives a metal weak moments that the real one lacks, so this one's may not be real."]}, "run_times": {"relaxation_and_ground_state": ["The learned potential PET-OMat, first guess at the structure, which DFT may not use (8 atoms): 8 s on 4 vCPUs (Intel Xeon).", "r²SCAN single point, 5 runs: from 6 s (8 atoms, 288 k-points, light settings) to 66 s (16 atoms, 144 k-points, spin-polarised, light settings) on 4 vCPUs (Intel Xeon), summing to 2.1 min.", "r²SCAN single point, 5 runs (spin-polarised): from 19 s (8 atoms, 972 k-points) to 75 s (32 atoms, 72 k-points, light settings) on 16 vCPUs (Intel Xeon), summing to 3.5 min.", "r²SCAN relaxation, 2 runs (spin-polarised): 24 s (8 atoms, 432 k-points, 10 steps) and 46 s (16 atoms, 512 k-points, 6 steps) on 16 vCPUs (Intel Xeon).", "r²SCAN single point, 5 runs (spin-polarised, light settings): from 41 s (16 atoms, 144 k-points) to 14 min (32 atoms, 72 k-points) on 16 vCPUs, summing to 19 min.", "r²SCAN single point with band energies (16 atoms, 512 k-points, bands at 131 k-points, spin-polarised): 46 s on 16 vCPUs (Intel Xeon).", "Together these used 6.8 vCPU-hours."]}}